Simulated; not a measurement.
{"property": "migration barrier of a dopant or an impurity", "host": "SiC", "host_structure": "4H", "guest": "La", "defect": "interstitial La", "charge": 3, "unpaired_electrons": 0, "choice_of_charge": "Only this charge was tried. It needn't be the stable one at a given Fermi level.", "definition": "The highest point of the lowest path that was found on which the guest can travel without end in at least one direction, counted from the defect's lowest form (a form is a relaxed local minimum), at a fixed charge and spin. As for diffusion in equilibrium, the path needn't pass through that form, though a guest that starts there has to get out of it first. The guest may take a host atom's site while that atom stays beside it (within 3.3 Å for the lowest form, unless the path has a lower one, and about 4.7 Å on the way, or 0.3 Å more in the larger cell). It leaves out the energy to form the defect, and any trapping at others.", "method": "Plane-wave PAW DFT in our DFT code, on the host's r²SCAN lattice, with the supercell fixed and all atoms free. Forms were relaxed from many starts and joined by climbing-image elastic bands, in r²SCAN at 420 eV, in 96 sites with one mean-value k-point. The search then went on from its low forms and hops in 400 sites with one mean-value k-point. In all it took 155 relaxations and 124 bands in r²SCAN. r²SCAN's barrier is from single points on the deciding structures, at 520 eV with 2×2×2 k-points. HSE06's adds to each of those the change from r²SCAN to HSE06 in the 96-site cell, where both relaxed the forms and the bands. HSE06 had no search of its own. The barrier has no spin polarisation. Single points at 420 eV, with the searches' k-points, then tested the lowest form and the highest saddle against r²SCAN's triplet and, if that lay under 2.5 eV above, against a start with opposite spins. Warnings about magnetism can come from those. A charged cell has a uniform background, and no correction, which would nearly cancel in a barrier. There is no zero-point, thermal, spin–orbit or added dispersion term.", "known_errors": "Against measured barriers of interstitials, r²SCAN missed 13 in covalent semiconductors, mostly silicon, by 0.11 eV on average (at worst 0.75 too low); 5 of H, Li and He in TiO₂, SnO₂ and In₂O₃ by 0.42 eV on average (at worst 1.15 too low); and 10 loosely measured ones, most in nitrides, by 0.43 eV on average (at worst 1.15 too low). HSE06 did about as well. None was of a halogen or in HfO₂, ZrO₂ or Al₂O₃, and a measured barrier can include trapping or be along a harder direction. The search can miss a lower form or path. A second one, with other random starts and twice the effort, moved 3 of 97 barriers by over 0.1 eV. VASP, on the same structures, came within 0.02 eV of 18 r²SCAN barriers of closed-shell defects in hosts with a gap, on average, and 0.11 at worst.", "migration_barrier_eV": {"r2SCAN": 2.7, "HSE06": 2.7}, "r2SCAN_barrier_is_for_travel": "within the (0 0 1) plane", "directions": {"about": "These are r²SCAN's as relaxed, and those by extent count from form A. Directions and planes are in the conventional cell, and stand for their equivalents, which together may span more dimensions than one path does. All but the lowest had a lighter search, and so are upper bounds.", "r2SCAN_barriers_by_extent_of_travel_eV": {"within the (0 0 1) plane": 2.72, "in all three dimensions": 3.84}, "if_it_never_rests_on_a_host_site": {"r2SCAN_barrier_eV": 2.26, "from_a_form_whose_r2SCAN_energy_is_eV": 1.03, "which_is": "La 0.9 Å from a site of Si, with a displaced Si atom 2.3 Å from it. Nearest to the guest are 1 C at 2.08 Å, 1 Si at 2.34 Å and 3 C at 2.52 to 2.53 Å."}}, "path": {"about": "Structures and energies here are r²SCAN's as relaxed, before the final single points, and energies count from form A. A letter stands for all of a form's copies by symmetry, and a hop may be taken either way. Up to five of the lowest forms are listed, with those on the path. Other atoms than those named may lie well off their sites.", "forms": {"A": {"r2SCAN_energy_eV": 0.0, "is": "La 0.5 Å from a site of Si, with a displaced Si atom 2.7 Å from it. Nearest to the guest are 2 C at 2.22 Å, 2 C at 2.48 to 2.52 Å and 1 Si at 2.69 Å."}, "B": {"r2SCAN_energy_eV": 0.56, "is": "La 0.5 Å from a site of Si, with a displaced Si atom 2.6 Å from it. Nearest to the guest are 2 C at 2.19 to 2.20 Å, 2 C at 2.48 to 2.50 Å and 1 Si at 2.65 Å."}, "C": {"r2SCAN_energy_eV": 1.03, "is": "La 0.9 Å from a site of Si, with a displaced Si atom 2.3 Å from it. Nearest to the guest are 1 C at 2.08 Å, 1 Si at 2.34 Å and 3 C at 2.52 to 2.53 Å."}, "D": {"r2SCAN_energy_eV": 1.56, "is": "La 0.5 Å from a site of Si, with a displaced Si atom 2.5 Å from it. Nearest to the guest are 2 C at 2.15 to 2.20 Å, 2 C at 2.43 to 2.55 Å and 1 Si at 2.54 Å."}, "E": {"r2SCAN_energy_eV": 1.74, "is": "La 0.6 Å from a site of Si, with a displaced Si atom 2.7 Å from it. Nearest to the guest are 2 C at 2.20 to 2.21 Å, 2 C at 2.52 to 2.53 Å and 1 Si at 2.66 Å."}, "F": {"r2SCAN_energy_eV": 1.96, "is": "La 0.8 Å from a site of Si, with a displaced Si atom 2.4 Å from it. Nearest to the guest are 1 C at 2.08 Å, 1 Si at 2.39 Å and 3 C at 2.46 to 2.47 Å."}, "G": {"r2SCAN_energy_eV": 2.07, "is": "La between the sites. Nearest to the guest are 1 C at 2.02 Å and 2 Si at 2.49 to 2.50 Å."}}, "hops": [{"hop": 1, "between": ["F", "A"], "largest_moves": "Si by 1.8 Å and La by 0.7 Å", "r2SCAN_energies_along_it_eV": [1.96, 2.43, 1.84, 0.42, -0.01]}, {"hop": 2, "between": ["F", "E"], "largest_moves": "Si by 1.7 Å and La by 0.6 Å", "r2SCAN_energies_along_it_eV": [1.96, 2.25, 2.64, 2.35, 1.92, 1.74]}, {"hop": 3, "between": ["E", "C"], "largest_moves": "Si by 1.8 Å and La by 0.8 Å", "r2SCAN_energies_along_it_eV": [1.74, 1.94, 2.21, 1.87, 1.03]}, {"hop": 4, "between": ["G", "C"], "largest_moves": "La by 0.8 Å and C by 0.6 Å", "r2SCAN_energies_along_it_eV": [2.07, 2.14, 1.78, 1.17, 1.03]}, {"hop": 5, "between": ["G", "D"], "largest_moves": "La by 1.4 Å, Si by 1.3 Å, Si by 1.1 Å and C by 1.0 Å", "r2SCAN_energies_along_it_eV": [2.07, 2.34, 2.72, 2.19, 1.71, 1.56], "is_the_highest": true}, {"hop": 6, "between": ["D", "D"], "largest_moves": "Si by 2.9 Å", "r2SCAN_energies_along_it_eV": [1.56, 1.85, 2.4, 2.51, 2.45, 2.44, 1.86, 1.56]}], "a_sequence_of_hops_that_repeats": [1, 2, 3, 4, 5, 6, 5, 4, 3, 2, 1], "at_the_highest_saddle": "Nearest to the guest are 1 C at 2.03 Å and 2 C at 2.41 Å."}, "r2SCAN_as_relaxed_by_sites_in_the_supercell_eV": {"96": 2.72, "400": 2.72, "96, for the larger cell's form and saddle": 2.72}, "structures": {"about": "The cells are the host's r²SCAN ones. The atoms are those within 4.5 Å of the guest, in Å from it, as r²SCAN relaxed them. The saddle needn't lie beside the lowest form.", "space_group": "P6_3mc (186)", "conventional_cell_ang": [[3.078, 0.0, 0.0], [-1.539, 2.665, 0.0], [0.0, 0.0, 10.077]], "supercell_ang": [[15.388, 0.0, 0.0], [-7.694, 13.326, 0.0], [0.0, 0.0, 20.153]], "lowest_form": ["La 0.00 0.00 0.00", "C -1.60 -1.40 -0.62", "C 0.42 2.09 -0.62", "C 0.57 -0.32 2.39", "C 2.17 -1.24 -0.33", "Si 1.95 -1.12 1.48", "C 0.37 -0.21 -2.81", "Si -2.84 -0.29 0.16", "Si -1.16 2.61 0.16", "Si -1.28 -1.21 -2.40", "Si 0.41 1.72 -2.39", "C -2.62 1.52 -0.44", "Si -1.13 0.66 2.78", "Si -1.21 -2.98 0.19", "Si 1.98 2.54 0.19", "Si 1.96 -1.12 -2.31", "C -2.62 -0.26 2.07", "C -1.08 2.41 2.07", "Si 0.32 -2.11 2.93", "Si 1.99 0.79 2.93", "Si 2.00 -3.07 0.09", "Si 3.67 -0.18 0.09", "C -1.13 -2.91 2.10", "C 1.96 2.44 2.10", "C 0.39 -3.80 -0.43", "C 3.50 1.57 -0.43", "Si -2.67 1.55 -2.35", "C -2.72 -0.22 -3.00", "C -1.17 2.47 -3.00", "C 1.97 -2.86 2.11", "C 3.47 -0.27 2.11", "Si -2.67 -2.03 2.75", "Si 0.43 3.34 2.75", "C -1.14 -2.95 -2.99", "C 1.99 2.47 -2.99", "Si 0.40 -3.80 -2.34", "Si 3.50 1.57 -2.34"], "highest_saddle": ["La 0.00 0.00 0.00", "C -1.70 0.98 0.53", "C 2.32 0.53 0.35", "C 0.70 -2.28 0.35", "Si 1.73 -0.99 1.67", "Si -1.15 0.66 -2.24", "C 0.56 1.45 -2.23", "C -0.98 -1.21 -2.23", "Si 2.19 0.54 -1.63", "Si 0.63 -2.17 -1.63", "C 0.56 -0.32 2.91", "Si -2.79 -0.27 1.03", "Si -1.16 2.56 1.03", "C -2.49 -2.03 0.32", "C 0.52 3.17 0.32", "Si -0.97 -2.99 0.98", "Si 2.11 2.34 0.98", "C 2.12 -1.23 -2.22", "Si -1.05 0.61 3.42", "Si -2.55 -2.07 -1.57", "Si 0.52 3.25 -1.57", "C -2.69 1.55 -2.32", "C -2.60 -0.33 2.89", "C -1.02 2.42 2.89", "Si 2.19 -3.18 0.86", "Si 3.85 -0.31 0.86", "Si 0.47 -2.11 3.57", "Si 2.07 0.65 3.57", "C -1.02 -2.97 2.87", "C 2.07 2.37 2.87", "C 3.67 -2.12 0.30", "C -4.24 0.59 0.28", "C -2.63 3.38 0.28", "Si -1.00 -1.25 -4.15", "Si 0.59 1.49 -4.15", "Si -2.58 3.30 -1.59", "Si -4.14 0.58 -1.59"]}, "warnings_in_any_run_including_those_set_aside": {"cutoff_below_recommended": "The cutoff of 420 eV is below the recommended 500 eV.", "neb_end_point": "The last end point is at least 0.080 eV higher than another geometry on the same side of the energy maximum, so the barrier from this end point is underestimated.", "barrier_in_doubt": "The path is highest at an end point, so it has no barrier, to the accuracy of force_tolerance.", "gap_may_close": "At the last end point: The band gap may be spurious or overestimated because this calculation uses exact exchange with too few k-points.", "lost_moment": "An atom or the cell lost its initial magnetic moment."}, "run_times": ["a first look at one charge, with several r²SCAN relaxations side by side, in our DFT code (97 atoms): 135 s on 16 vCPUs (AMD EPYC).", "a stretch of the search, which is many r²SCAN relaxations and elastic bands, in our DFT code, 5 runs (97 to 401 atoms): 317 to 7,337 s each on 16 vCPUs (AMD EPYC).", "r²SCAN single point, in our DFT code, 2 runs (97 atoms): 13 to 18 s each on 16 vCPUs (AMD EPYC).", "r²SCAN single point, at the higher cutoff and on the finer mesh, in our DFT code, 2 runs (401 atoms): 286 to 334 s each on 16 vCPUs (AMD EPYC).", "relaxations in r²SCAN and then in HSE06, in our DFT code (97 atoms): 51 s on 16 vCPUs (AMD EPYC).", "elastic bands in r²SCAN and then in HSE06, with their ends' relaxations, in our DFT code (97 atoms): 476 s on 16 vCPUs (AMD EPYC).", "HSE06 single point, in our DFT code (97 atoms): 33 s on 16 vCPUs (AMD EPYC).", "r²SCAN single points that test a closed shell against spin-polarised states, in our DFT code (401 atoms): 643 s on 16 vCPUs (AMD EPYC).", "r²SCAN and HSE06 single points that test a closed shell against spin-polarised states, in our DFT code, 2 runs (97 atoms): 206 to 222 s each on 16 vCPUs (AMD EPYC)."]}